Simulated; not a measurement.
{"formula": "Y4CoTe", "space_group": "Pnma", "property": "orbital make-up of the electronic states", "method": {"name": "r²SCAN, with Löwdin's projections of the states", "program": "our DFT code", "known_error": "In our tests on 61 crystals, our DFT code and VASP agreed within 0.05 eV on a centre and 1 point on a share nine times in ten, but another choice of orbitals often changes a share by 10 to 60% of itself, and typically moves a centre by 0.1 eV, or by 0.3 for an early metal's d and 0.7 for a metal's p."}, "notes": ["Our DFT code projects the states on free atoms' orbitals, made orthogonal by Löwdin's method, and our own script averages over energy, so counts and shares are approximate.", "A shell's centre is the mean energy of the middle 80% of its filled states, over all its element's atoms, and its marks are the means around their 10% and 90% points. Its count includes its share of the bonds, so a formally empty shell has one too.", "Energies are from the Fermi level, and states are counted down to −12 eV, or −17 for Y 4d, Te 5s and Te 5p. A shell may have gaps between its marks, so its centre is a mean and needn't be a level. Weight in a distant band can pull a mark far out, and the centre too.", "Densities of states are of both spins, and are converged to about 5%, except beside narrow peaks and in dips. Those at the Fermi level are averaged over about 0.1 eV, so beside a steep edge they take in its tail.", "The rest of the states lies in shells that aren't named, such as most elements' outer s, or in no orbital, as between the atoms. Most metals' empty p shells aren't projected on, so their neighbours' counts and shares take in part of that weight.", "The d shell of Y is wide enough to take in part of the neighbours' states, so its weight in the filled states and at the Fermi level can be too high.", "These states are calculated without spin–orbit coupling, which would split Te 5p.", "The remaining notes are on the crystal's structure and ground state.", "r²SCAN can give a metal moments that are too large, or that the real one lacks, and can choose the wrong order."], "structure": {"cell": {"a": 8.224, "b": 3.945, "c": 19.448}, "sites": [["Y", "4c", 0.0114, 0.25, 0.0681], ["Y", "4c", 0.3594, 0.25, 0.9497], ["Y", "4c", 0.3547, 0.25, 0.1457], ["Y", "4c", 0.4631, 0.25, 0.7169], ["Co", "4c", 0.237, 0.25, 0.549], ["Te", "4c", 0.2377, 0.25, 0.3121]], "relaxed_in": "r²SCAN", "starting_structure": "a calculated one from the Alexandria database"}, "values": {"filled_shells": {"Y 4d": {"electrons_per_atom": 2.2, "centre_eV": -1.56, "lower_mark_eV": -4.3, "upper_mark_eV": -0.3}, "Co 3d": {"electrons_per_atom": 7.8, "centre_eV": -1.92, "lower_mark_eV": -2.7, "upper_mark_eV": -0.9}, "Te 5s": {"electrons_per_atom": 1.6, "centre_eV": -12.49, "lower_mark_eV": -12.8, "upper_mark_eV": -11.4}, "Te 5p": {"electrons_per_atom": 4.4, "centre_eV": -4.29, "lower_mark_eV": -5.3, "upper_mark_eV": -2.4}}, "states_at_the_fermi_level_per_eV_per_atom": 0.49, "mean_states_per_eV_per_atom_in_ranges_from_the_fermi_level": {"−1.5 to 0 eV": 0.98, "−0.3 to 0 eV": 0.74, "0 to 0.3 eV": 0.72, "0 to 1.5 eV": 0.97}, "shares_at_the_fermi_level_percent": {"Y 4d": 72, "Co 3d": 13, "Te 5p": 1, "the rest": 14}, "states_at_the_fermi_level_per_eV_per_atom_of_its_element": {"Y 4d": 0.54, "Co 3d": 0.37, "Te 5s": 0.007, "Te 5p": 0.028}}, "ground_state": {"method": "r²SCAN", "program": "our DFT code", "energy_above_hull_meV_per_atom": 46, "magnetic_order": "antiferromagnetic"}, "notes_on_the_results": {"notes": ["Within 1.5 eV of the Fermi level the density of states, per eV and atom and averaged over about 0.1 eV, is highest (1.50) at the lower end of that range. Within 1.5 eV of the Fermi level it is lowest (0.49) at the Fermi level."]}, "run_times": {"this_property": ["Our DFT code, r²SCAN single point with density of states (24 atoms, 135 k-points, 544-point k-mesh for the density of states, spin-polarised): 27 min on 16 vCPUs (Intel Xeon)."]}}